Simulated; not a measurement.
{"formula": "AgCuHgSiS4", "space_group": "I-4", "property": "point defect", "of": {"defect": "Ag vacancy"}, "method": {"name": "DD-RSH-CAM supercell at one k-point, with the atoms held where r²SCAN left them after a search in PBEsol, and corrected for its size", "program": "VASP 6.6.1, with our DFT code for the band gap and the permittivities, and pydefect 0.10.1 for the correction", "known_error": "This sort of defect wasn't checked systematically, but donors' levels deeper than 0.1 eV were 0.4 eV from measured ones on average, and anion vacancies' 0.2 eV."}, "notes": ["Charges from +1 to −1 were calculated, in a supercell of 48 atoms whose images lie 10.3 Å apart. There, at one mean-value k-point, away from Γ, VASP relaxed eight defect structures with PBEsol, and then, with r²SCAN, the best at each charge that the defect held. A relaxation stops, often at its first step in the second functional, once it is predicted to gain under 4 meV more in the first or 8 meV in the second, and that gain is counted. One that runs out of steps may have up to 50 meV left. The size correction (after Kumagai and Oba) uses a static permittivity of 10.4 to 15.5 by axis.", "A shallow level's depth isn't the hybrid's own, since the model takes its mass and permittivity from the study in r²SCAN.", "The remaining notes are on the crystal's structure and ground state.", "r²SCAN puts Cu's and Ag's filled d levels too high, so such a compound's gap is typically 0.6 to 1.1 eV too narrow, and can close."], "caution": "Some of these results are doubtful; see the notes after them.", "structure": {"cell": {"a": 5.574, "c": 10.657}, "sites": [["Ag", "2a", 0, 0, 0], ["Cu", "2b", 0, 0, 0.5], ["Hg", "2c", 0, 0.5, 0.25], ["Si", "2d", 0, 0.5, 0.75], ["S", "8g", 0.197, 0.2662, 0.6277]], "relaxed_in": "r²SCAN", "starting_structure": "a calculated one from the Open Quantum Materials Database"}, "values": {"host_band_gap_eV": 1.9, "stable_charges": [0, -1], "transition_levels": [{"charges": "0/-1", "above_valence_band_eV": 0.06, "below_conduction_band_eV": 1.84, "kind": "shallow acceptor"}]}, "ground_state": {"method": "r²SCAN", "program": "our DFT code", "energy_above_hull_meV_per_atom": 7, "magnetic_order": "none"}, "notes_on_the_results": {"notes": ["VASP then ran DD-RSH-CAM on three of the defect's structures and on the perfect cell, with the atoms held. Those are the states that were stable in r²SCAN or might become so, and the hybrid hasn't tested any other charge. The valence-band top is the perfect cell's highest level, moved by r²SCAN's step from its k-point to the true top, and the gap of 1.9 eV is DD-RSH-CAM's by our DFT code. These values leave out spin–orbit coupling, which narrows the ground state's gap by 0.03 eV. DD-RSH-CAM's share of exact exchange falls from 100% at short range to 12% at long range, which is the inverse of the crystal's electronic permittivity, and is half way between at 0.4 Å. In our tests DD-RSH-CAM gives Cu₂O its measured gap, but makes those of CuCl, CuBr and CuI 0.5 to 0.8 eV too wide.", "As the Fermi level rises through the gap, the defect's charge goes from 0 to −1. (0/−1) is shallow: no deeper state of its hole was found, and a hydrogen-like model with a calculated band mass of 0.84 free-electron masses binds it by roughly 0.062 eV. No positive state was found to be stable in the gap (though the crossing (+1/−1) lies only 0.07 eV inside the valence band).", "Counting from the valence-band top, the study from r²SCAN's energies, in HSE06's gap of 1.5 eV, has (0/−1) shallow, about 0.062 eV from the valence-band top by a hydrogen-like model.", "At a charge of −1, its 4 nearest S (at first 2.53 Å away) move about 0.15 Å inwards.", "In DD-RSH-CAM some of the charge is in a band at a charge of 0, so that state is left out.", "At a charge of +1, DD-RSH-CAM leaves a force of 1.1 eV/Å, net of any in the perfect cell, on an atom of a localised state that misses being stable by 0.21 eV, so that state might gain up to some tenths of an eV by relaxing.", "These further numbers aren't settled. A state at a charge of 0 isn't counted, since some of the charge is in a band. If it is counted, then by DD-RSH-CAM's own states, at +1, 0 and −1, (0/−1) lies 0.33 eV above the valence-band top. The energy of so spread a hole depends on the cell. At its one k-point, the perfect crystal's highest filled level lies 0.06 eV below the valence-band top, and the hole gains up to 0.23 eV by exchange with itself."]}, "run_times": {"this_property": ["Our DFT code, r²SCAN DFPT permittivity and Born charges with their ground state (8 atoms, 245 k-points, 980-point k-mesh for the density and further k-points of its own for the field's response): 59 s on 16 vCPUs (AMD EPYC).", "Our DFT code, RPA@r²SCAN dielectric matrix at one q-point with its ground state (8 atoms, 4 k-points, 691 empty bands, 150 eV screening cutoff): 12 s on 16 vCPUs (AMD EPYC).", "Our DFT code, DD-RSH-CAM single point (8 atoms, 5×5×5 k-mesh): 63 s on 16 vCPUs (AMD EPYC).", "Our DFT code, DD-RSH-CAM's screened stand-in single point with band energies (8 atoms, 5×5×5 k-mesh, bands at 2 k-points): 1.7 min on 16 vCPUs (AMD EPYC).", "Our DFT code, r²SCAN single point (8 atoms, 4×4×4 k-mesh): 6 s on 4 vCPUs (AMD EPYC).", "Our DFT code, HSE06 single point with band energies (8 atoms, 5×5×5 k-mesh, bands at 2 k-points): 60 s on 16 vCPUs (AMD EPYC).", "Our DFT code, r²SCAN single point with band energies (8 atoms, 128 k-points, bands at 4 k-points): 11 s on 4 vCPUs (AMD EPYC).", "Our DFT code, r²SCAN DFPT Γ-point phonons, permittivity and Born charges with their ground state (8 atoms, 245 k-points, 980-point k-mesh for the density and further k-points of its own for the field's response): 62 s on 16 vCPUs (AMD EPYC).", "pydefect, finite-size charge corrections, 9 runs: 2 to 3 s each on 4 vCPUs, summing to 20 s.", "Its runs, timed or not, include those on the perfect crystal, and the semilocal search for the defect's structures."]}}